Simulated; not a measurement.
{"formula": "MnV4S8", "space_group": "P6_3/mmc", "property": "band gap and magnetic moments under pressure", "method": {"name": "r²SCAN, from cells of slightly less and more volume with the shape and atoms relaxed, at 0 K", "program": "dft", "known_error": "In our tests of r²SCAN on nine mostly stiff crystals without moments, the gap's dE/d ln V was on average 1.0 eV from the measured one and its dE/dP 7 meV per GPa, though a soft crystal's error per GPa can be many times that, and those tests say nothing of a magnet's slopes."}, "notes": ["The remaining notes are on the crystal's structure and ground state.", "r²SCAN can choose the wrong magnetic order, or give one to a crystal that really has none."], "caution": "The crystal's structure or ground state is in some doubt; see the notes after the results.", "values": {"gap_slope_with_pressure_meV_per_GPa": -37.6, "gap_slope_with_log_volume_eV": 2.04, "least_direct_gap_slope_with_log_volume_eV": 2.0, "log_moment_slope_with_log_volume": 1.36, "hydrostatic_bulk_modulus_GPa": 54.2}, "structure": {"cell": {"a": 6.437, "c": 12.423}, "sites": [["Mn", "2a", 0, 0, 0], ["V", "2b", 0, 0, 0.25], ["V", "6h", 0.4935, 0.987, 0.25], ["S", "4f", "1/3", "2/3", 0.1295], ["S", "12k", 0.1682, 0.3364, 0.6327]], "relaxed_in": "r²SCAN", "starting_structure": "a guess, made by putting other elements into another crystal's structure, and relaxing or resizing it with learned potentials"}, "ground_state": {"method": "r²SCAN", "program": "dft", "energy_above_hull_meV_per_atom": 28, "band_gap_eV": 0.2, "magnetic_order": "antiferromagnetic"}, "notes_on_the_results": {"notes": ["With 1% less and more volume (steps of 0.01 in ln V), and the shape and atoms relaxed, in the same magnetic order, the pressure changes by +0.55 and −0.53 GPa, which is a bulk modulus of 54.2 GPa. Each 1% of volume changes a by 0.20% and c by 0.60%.", "The r²SCAN gap changes by −21 meV when squeezed and by +20 meV when stretched, so dE/d ln V is 2.04 eV and dE/dP is −37.6 meV per GPa.", "The least direct gap changes by −21 meV when squeezed and by +19 meV when stretched, so its dE/d ln V is 2.00 eV and its dE/dP is −36.9 meV per GPa.", "The integral of the spin density's size, which is 0.65 μB per atom, changes by −1.41% when squeezed and by +1.30% when stretched, so d ln m/d ln V is 1.36.", "The remaining notes are on the crystal's structure and ground state.", "Another structure of this formula, one built by analogy in space group P-1, lies 28 meV per atom below the crystal.", "In its magnetic order, a distortion shifts atoms by up to 0.05 Å, which is averaged out in the structure that is given.", "Calculated moments can open a gap as narrow as this crystal's in one that is really a metal, as r²SCAN's do in TaSe₂, though a real gap may also be wider."]}, "run_times": {"this_property": ["r²SCAN relaxation in a fixed cell, 6 runs (52 atoms, 54 k-points, spin-polarised): from 42 s (1 step) to 4.2 min (4 steps) on 16 vCPUs, summing to 14 min.", "r²SCAN single point with band energies, 3 runs (52 atoms, 54 k-points, bands at 57 k-points, spin-polarised): 1.8 to 2.5 min each on 16 vCPUs (Intel Xeon), summing to 6.2 min.", "Together these used 5.5 vCPU-hours."]}}